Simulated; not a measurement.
{"material": "Al0.67Sc0.33N with La on 8.33% of the cation sites, as a (0001) film at -2% biaxial strain", "series": ["Wurtzites with 4 La on cation sites, in a cell of 48 formula units, as a film at -2% strain: the host changes", "Al0.67Sc0.33N with 4 X on cation sites, in a cell of 48 formula units, as a film at -2% strain: the element X changes", "Al0.67Sc0.33N with 4 La on cation sites, in a cell of 48 formula units, as a film: the strain changes", "Al0.67Sc0.33N with n La on cation sites, in a cell of 48 formula units, as a film at -2% strain: the number n changes"], "method": "Plane-wave PAW DFT in our DFT code, with static nuclei, in a neutral periodic cell of 48 formula units, Al28Sc16La4N48. Structures were searched with the learned potential PET-MAD, which also proposed the steps, and relaxed on r²SCAN+rVV10's forces at the k-point (¼, ¼, ¼). Values in r²SCAN, PBEsol and LDA are each relaxed again in that functional, on its own lattice, and HSE06's are single points on the r²SCAN+rVV10 structures. Energies, gaps and charges are taken on four k-points that include Γ, after a search for lower electronic states, which also tries spin in the main method, and in the others if the gap is narrow. A gap is between the last filled and the first empty level there, a defect's included. The smooth cutoff is centred at 570 eV, or 510 eV in HSE06. The film is a bulk cell with no surfaces, whose plane is held at this strain from the same composition's stress-free wurtzite phase (positive is tensile). Its height is free. The cations are in one fixed quasi-random arrangement. Coordinations are Hoppe's effective ones, with their weighted bond lengths. The dopants' and vacancies' sites aren't searched again in the reversed state, so it can differ in energy. Uniform reversal is a climbing elastic band on which the columns of atoms along c are held in step. The atoms are otherwise free. A barrier is its top over the starting state. That top wasn't tested for a second unstable direction, so a lower way may lie beside it. The polarisation is half the charge that a reversal moves along c, by Berry phases. Those phases, and the images' and the reversed state's energies, are at (¼, ¼, ¼). The steepest slope is the field along c at which the band's own path would run downhill throughout. Nothing is relaxed in a field, so it only estimates the intrinsic coercive field. Real films switch by nuclei and moving walls, at lower fields. The free path holds no atoms, and its barrier depends on the cell's size. It was searched with PET-MAD, on which its way between the saddles rests. The other methods have only the saddle that is highest in the main one.", "known_errors": ["The checks against measurements give mean differences, for r²SCAN+rVV10 unless another method is named. Our marks were set beforehand. A value's is in brackets, and changes between compositions or stresses have to be within 50% of their size, with 80% going the right way.", "The polarisation, against the remanent one of AlScN, AlBN, AlYN, AlGdN, GaScN and ZnMgO films: 7% off on 15 values (mark 10%); the changes are 37% off; 6 of 6 go the right way. This met our marks.", "The steepest slope of a uniform reversal's energy against its polarisation, in stress-free cells, against alloy films' coercive fields: 4.0 times as large on 9 values (mark 50%). This missed our marks. In clamped AlScN it's 6 times. Films switch by nuclei and moving walls.", "That slope's relative changes, against those of coercive fields: the changes are 39% off; 12 of 14 go the right way. This met our marks.", "Barriers have no measured values. Other dopants weren't checked, nor the effects of vacancies.", "VASP's r²SCAN+rVV10 differs by 1% on 6 barriers (of 228 meV per formula unit on average).", "In undoped crystals, on 24 barriers (of 409 meV per formula unit on average), the differences from the RPA are 3% for r²SCAN+rVV10, 4% for r²SCAN, 8% for PBEsol, 4% for LDA and 2% for HSE06.", "The free path is searched twice, the second time harder, and the lower sound one is kept. ", "Our DFT code warns that the Berry phases' mesh is coarse, but 2×2×4 k-points changed 7 polarisations by 0.2% at most.", "Another quasi-random arrangement of the dopants changed 12 uniform barriers by 4% on average, and 19 meV per formula unit at most."], "doubts": ["Some of these results are doubtful; see the notes after them."], "starting_state": {"r²SCAN+rVV10": {"a_A": 3.263, "c_A": 5.209, "c_over_a": 1.597, "mean_u": 0.3868, "least_and_most_buckling_of_a_column_A": [0.27, 0.75], "volume_per_cation_site_A3": 24.01, "by_element": {"Al": {"coordination": 4.0, "bond_A": 1.904, "bader_charge_e": 2.49}, "Sc": {"coordination": 4.0, "bond_A": 2.079, "bader_charge_e": 1.87}, "La": {"coordination": 4.0, "bond_A": 2.323, "bader_charge_e": 1.78}, "N": {"coordination": 3.6, "bond_A": 1.955, "bader_charge_e": -2.22}}, "mean_stress_in_the_plane_GPa": -5.5}, "gap_eV": {"r²SCAN+rVV10": 3.04, "HSE06": 3.87}}, "uniform_reversal": {"by the layered hexagonal structure": {"motion": "Each buckled layer flattens, and buckles the other way.", "barrier_meV_per_formula_unit": {"r²SCAN+rVV10": 432.7, "r²SCAN": 438.0, "PBEsol": 375.5, "HSE06": 432.7}, "polarisation_uC_per_cm2": {"r²SCAN+rVV10": 116.1, "r²SCAN": 116.1, "PBEsol": 115.0, "LDA": 116.2}, "steepest_slope_as_a_field_there_and_back_MV_per_cm": {"r²SCAN+rVV10": [41.7, 40.3], "r²SCAN": [37.9, 35.3], "PBEsol": [50.5, 48.6]}, "reversed_state's_energy_meV_per_formula_unit": {"r²SCAN+rVV10": 12.1, "r²SCAN": 11.3, "PBEsol": 11.4, "LDA": 13.0}, "no_field": "In LDA the band takes another way, or is too irregular for one.", "r²SCAN+rVV10": {"anions'_mean_travel_against_the_cations_A": 1.189, "effective_charge_of_an_anion_over_that_travel_e": -2.93, "images": {"charge_switched_uC_per_cm2": [0.0, 0.1, 1.1, 5.6, 20.7, 62.7, 115.9, 156.3, 192.4, 217.6, 228.2, 231.2, 232.2], "energy_meV_per_formula_unit": [0.0, 1.4, 8.1, 40.0, 121.7, 320.9, 432.8, 368.2, 222.0, 99.2, 39.7, 17.7, 12.1], "largest_force_left_eV_per_A": 0.08}}, "top": {"r²SCAN+rVV10": {"a_A": 3.263, "c_A": 4.78, "c_over_a": 1.465, "mean_u": 0.5003, "least_and_most_buckling_of_a_column_A": [-0.02, 0.01], "volume_per_cation_site_A3": 22.03, "by_element": {"Al": {"coordination": 3.4, "bond_A": 1.837, "bader_charge_e": 2.5}, "Sc": {"coordination": 4.0, "bond_A": 2.039, "bader_charge_e": 1.84}, "La": {"coordination": 4.2, "bond_A": 2.29, "bader_charge_e": 1.72}, "N": {"coordination": 3.2, "bond_A": 1.899, "bader_charge_e": -2.21}}, "mean_stress_in_the_plane_GPa": -29.2}, "gap_eV": {"r²SCAN+rVV10": 1.57, "HSE06": 2.21}}}}, "lowest_free_path_found": {"search": "PET-MAD relaxed 10 paths, towards 1 reversed state. The one that was kept, by its r²SCAN+rVV10 top, began as the route by the layered hexagonal structure, taken by single columns. It has 22 high summits in PET-MAD, of which r²SCAN+rVV10 refined 1.", "barrier_meV_per_formula_unit": {"r²SCAN+rVV10": 61.2, "r²SCAN": 57.2, "PBEsol": 59.0, "LDA": 61.9, "HSE06": 55.5}, "r²SCAN+rVV10": {"barrier_eV_per_cell": 2.94, "barrier_over_the_lowest_uniform_one": 0.14, "columns_at_the_top": {"under a fifth of the way": 14, "on their way": 1, "over four fifths of the way": 9}}, "top": {"r²SCAN+rVV10": {"a_A": 3.263, "c_A": 5.301, "c_over_a": 1.625, "mean_u": 0.4738, "least_and_most_buckling_of_a_column_A": [-0.77, 0.82], "volume_per_cation_site_A3": 24.44, "by_element": {"Al": {"coordination": 3.9, "bond_A": 1.898, "bader_charge_e": 2.49}, "Sc": {"coordination": 4.1, "bond_A": 2.085, "bader_charge_e": 1.86}, "La": {"coordination": 3.8, "bond_A": 2.331, "bader_charge_e": 1.81}, "N": {"coordination": 3.6, "bond_A": 1.953, "bader_charge_e": -2.22}}, "mean_stress_in_the_plane_GPa": -5.8}, "gap_eV": {"r²SCAN+rVV10": 2.8, "HSE06": 3.62}}}, "changes": {"from": "Al0.67Sc0.33N with La on 8.33% of the cation sites, as a (0001) film at 0% biaxial strain", "the barrier to uniform reversal by the layered hexagonal structure, in meV per formula unit": {"r²SCAN+rVV10": 125.4, "r²SCAN": 125.8, "PBEsol": 112.0, "HSE06": 129.7, "methods_agree_on_the_sign": "yes among these, but there is no value in LDA"}, "the barrier on the lowest free path found, in meV per formula unit": {"r²SCAN+rVV10": 0.9, "r²SCAN": 0.2, "PBEsol": 0.8, "LDA": 0.9, "HSE06": -0.6, "methods_agree_on_the_sign": "too close to tell"}, "the polarisation that reverses by the layered hexagonal structure, in μC/cm²": {"r²SCAN+rVV10": 11.7, "r²SCAN": 11.3, "PBEsol": 12.4, "LDA": 12.9, "methods_agree_on_the_sign": "yes"}}, "r²SCAN+rVV10_structure_at_the_top_by_the_layered_hexagonal_structure": {"cell_A": [[9.788, 0.0, 0.0], [0.0, 11.303, 0.0], [0.0, 0.0, 9.559]], "fractional_positions": {"Al": "0.0114 0.0133 0.9740; 0.1631 0.2495 0.9758; 0.0064 0.1549 0.2539; 0.0016 0.9971 0.4678; 0.1609 0.2463 0.4719; 0.0012 0.1483 0.6911; 0.1830 0.9300 0.2420; 0.9572 0.5002 0.4485; 0.0092 0.6800 0.7134; 0.1727 0.9178 0.7003; 0.3406 0.1738 0.2239; 0.4730 0.4063 0.2304; 0.5129 0.2457 0.4766; 0.3028 0.4966 0.9723; 0.5100 0.7580 0.9674; 0.5035 0.9238 0.2444; 0.5292 0.7578 0.4752; 0.5082 0.9222 0.7002; 0.8438 0.2280 0.0023; 0.6667 0.1547 0.2029; 0.6760 0.0030 0.4653; 0.8268 0.2392 0.4505; 0.6804 0.1458 0.7533; 0.8422 0.9312 0.2315; 0.6380 0.5087 0.4648; 0.8524 0.7587 0.4848; 0.6946 0.6797 0.6994; 0.8400 0.9303 0.7061", "Sc": "0.1349 0.4007 0.2284; 0.9645 0.4956 0.9957; 0.2059 0.7550 0.9456; 0.1923 0.7484 0.4856; 0.3231 0.0047 0.9771; 0.5091 0.2474 0.9735; 0.3426 0.0120 0.4695; 0.3392 0.1669 0.7240; 0.4636 0.4083 0.7098; 0.3804 0.6596 0.2285; 0.3091 0.4888 0.4673; 0.3817 0.6565 0.7084; 0.6671 0.9739 0.9827; 0.7839 0.3967 0.2265; 0.8703 0.7699 0.9475; 0.6955 0.6771 0.2410", "La": "0.0910 0.4161 0.7239; 0.0428 0.6801 0.2192; 0.7669 0.3962 0.7236; 0.6327 0.5245 0.9702", "N": "0.0127 0.9963 0.2415; 0.1704 0.2291 0.2484; 0.9951 0.1615 0.4653; 0.1136 0.4080 0.4610; 0.0100 0.9918 0.6990; 0.1551 0.2298 0.6991; 0.0101 0.1688 0.9790; 0.1467 0.4089 0.9937; 0.9504 0.4938 0.2181; 0.2374 0.7800 0.2203; 0.0060 0.6596 0.4822; 0.1661 0.9230 0.4697; 0.9071 0.5453 0.7240; 0.1843 0.7538 0.7102; 0.0376 0.6593 0.9490; 0.1522 0.9189 0.9711; 0.3452 0.0143 0.2333; 0.5085 0.2479 0.2144; 0.3394 0.1893 0.4833; 0.4942 0.4042 0.4769; 0.3391 0.9900 0.7163; 0.5331 0.2399 0.7373; 0.3233 0.1792 0.9663; 0.4517 0.4107 0.9667; 0.3118 0.4849 0.2400; 0.5321 0.7699 0.2483; 0.3743 0.6612 0.4717; 0.5174 0.9210 0.4697; 0.2910 0.4954 0.7018; 0.5376 0.7688 0.6915; 0.3780 0.6466 0.9675; 0.4792 0.9069 0.9740; 0.6698 0.9965 0.2233; 0.8372 0.2217 0.2323; 0.6664 0.1611 0.4660; 0.7997 0.4077 0.4587; 0.6710 0.9922 0.7249; 0.8415 0.2125 0.7208; 0.6831 0.1506 0.9891; 0.8040 0.3832 0.9951; 0.6144 0.5090 0.2348; 0.8561 0.7766 0.2216; 0.6949 0.6691 0.4708; 0.8365 0.9214 0.4694; 0.5905 0.5427 0.6998; 0.8528 0.7720 0.7098; 0.6830 0.7181 0.9666; 0.8582 0.9384 0.9714"}}, "notes_on_the_results": {"doubts": ["In LDA the band by the layered hexagonal structure settled on another way than in r²SCAN+rVV10, so its top (375.6 meV per formula unit) isn't counted as this route's barrier."]}, "run_times": ["one route's r²SCAN+rVV10 relaxations and elastic bands in our DFT code, with starts and steps from PET-MAD (96 atoms): 1,951 s on 8 vCPUs (Intel Xeon).", "a search for paths with PET-MAD, and its r²SCAN+rVV10 saddles in our DFT code, 2 runs (96 atoms): 4,730 to 5,295 s each on 16 vCPUs (Intel Xeon).", "r²SCAN+rVV10 single points in our DFT code, with a search for lower electronic states and Bader charges (96 atoms): 1,511 s on 8 vCPUs (Intel Xeon).", "the phases, bands and saddle relaxed again in r²SCAN, in our DFT code, with steps from PET-MAD (96 atoms): 1,158 s on 8 vCPUs (Intel Xeon).", "r²SCAN single points in our DFT code, with a search for lower electronic states (96 atoms): 212 s on 8 vCPUs (AMD EPYC).", "the phases, bands and saddle relaxed again in PBEsol, in our DFT code, with steps from PET-MAD (96 atoms): 724 s on 8 vCPUs (Intel Xeon).", "PBEsol single points in our DFT code, with a search for lower electronic states (96 atoms): 148 s on 8 vCPUs (Intel Xeon).", "the phases, bands and saddle relaxed again in LDA, in our DFT code, with steps from PET-MAD (96 atoms): 1,652 s on 8 vCPUs (Intel Xeon).", "LDA single points in our DFT code, with a search for lower electronic states (96 atoms): 40 s on 8 vCPUs (AMD EPYC).", "HSE06 single points in our DFT code, with a search for lower electronic states (96 atoms): 1,447 s on 16 vCPUs (Intel Xeon).", "r²SCAN+rVV10 single points in our DFT code, with a search for lower electronic states and Berry phases (96 atoms): 427 s on 8 vCPUs (AMD EPYC).", "r²SCAN single points in our DFT code, with a search for lower electronic states and Berry phases (96 atoms): 642 s on 8 vCPUs (Intel Xeon).", "PBEsol single points in our DFT code, with a search for lower electronic states and Berry phases (96 atoms): 217 s on 8 vCPUs (Intel Xeon).", "LDA single points in our DFT code, with a search for lower electronic states and Berry phases (96 atoms): 145 s on 8 vCPUs (Intel Xeon)."]}